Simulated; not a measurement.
{"material": "amorphous SiO₂/largely crystalline HfO₂ with an oxide layer of 75% Y and 25% Ge", "family": "dipole layers between amorphous silica and largely crystalline hafnia", "design": {"dopant": "Y", "codopant": "Ge", "share": 25}, "added_cations_1e14_per_cm2": {"Ge": 1.81, "Y": 5.44}, "method": "Learned potentials made this structure. NEP89 quenched the two films, and PET-MAD relaxed them, and then, with every mass set to 25 u, melted the middle of the stack at 5000 K, held it at 3200 K for 4.5 ps, cooled it to 1400 K in 9 ps and then to 100 K, and relaxed it. r²SCAN at 500 eV (PAW, Γ point, dipole correction) then relaxed it for up to 12 steps, towards 0.12 eV/Å. Atoms tagged 0 stayed where the potentials put them, and those tagged 2 moved as one body. The undoped stacks' and crystalline oxides' values were calculated beforehand in the DFT code, with the same PAW files. A threshold shift is the vacuum step of a blank, which is the same stack with a layer of HfO₂, less this stack's.", "check_against_measurements": "This method missed its check: for six elements, differences between mean shifts were 0.32 V off, where 0.25 was allowed and predicting no change gives 0.44. That supports a large change's direction, and not its size. The other quantities are unchecked. No measured shift was compared for Ge. Measured with Y alone, in other stacks: −0.14 V for 0.1 nm of its oxide, and −0.22 V for 0.7 nm (Zheng et al., IEEE Transactions on Electron Devices, 2022).", "limits": "There is no silicon channel, gate metal or fixed charge, and the layer was put at the interface by hand. The potentials have no explicit long-range electrostatics. PET-MAD's energies favour large dipoles more than r²SCAN's do, so it probably exaggerates differences between layers. The slab's free faces can set its gap. The melt's height is fixed by an assumed volume for each oxide, which the added thickness mostly repeats.", "note": "This is one small glass. Its step scatters from glass to glass by 0.6 to 1.2 V, depending on the layer, so only the mean of many is a prediction. A state's shares are as the DFT code divides it among the atoms, and another division would give other shares.", "zero_of_the_shifts": "The blank only adds HfO₂ to HfO₂, which should shift nothing, yet its vacuum step lies 0.26 ± 0.05 V from that of the stack with no layer, for an unknown cause. So the zero of these shifts is unsure by about that much, and those from the blank were mostly more negative than the measured ones.", "threshold_shift_of_all_cells_V": {"mean": -0.322, "standard_error": 0.075, "cells": 128, "mean_from_the_stack_with_no_layer": -0.057}, "r2SCAN": {"vacuum_step_hafnia_less_silica_eV": -0.927, "slab_gap_eV": 4.36, "highest_filled_state_shares": {"Si": 0.0, "O": 0.95, "Hf": 0.05, "Y": 0.0, "Ge": 0.0}, "lowest_empty_state_shares": {"Si": 0.04, "O": 0.57, "Hf": 0.1, "Y": 0.14, "Ge": 0.15}, "threshold_shift_V": -1.095, "largest_force_left_eV_per_angstrom": 0.094, "dopants": {"Ge": {"effective_coordination_number": 4.37, "oxygen_bond_angstrom": 1.803, "share_of_its_oxygens_on_Si": 0.25, "share_of_its_oxygens_on_Hf": 0.62}, "Y": {"effective_coordination_number": 4.71, "oxygen_bond_angstrom": 2.226, "share_of_its_oxygens_on_Si": 0.52, "share_of_its_oxygens_on_Hf": 0.43}}, "Si_O_Si_bridges": 42, "oxygens_on_one_Si": 12, "O_O_bonds": 0}, "structure_from_the_learned_potentials": {"cell_angstrom": [10.5, 10.5, 29.0], "elements": "Si O Si O Si O Si Si O O O Si O Si O O O Si O O O O Si O Si O O O O Si O O O O O O Si Si Si Si Si O O O O O Si O O O O O O O O O Si O O O Si Si O O O Si O Si O O Si Si O O Hf Hf O O Hf O Hf O O O O Hf Hf O Hf O Hf O O Hf O O O O O Hf O Hf O O O O Hf O O O O Hf O O Hf O O Hf Hf O O Hf O Hf Hf O Hf O O O Hf O O O Hf O O O O O O Hf Hf O O O Y Y O Ge O O O Y O Y O Y O Y O O O Ge O", "tags": "010100001111110111111101100110010010111010000111100000100001010011010010121221122121122112221112211121211111221211112211122212121221221222121222111111111111111111111", "positions_angstrom": [[3.743, 9.258, 7.147], [3.758, 1.446, 10.933], [0.996, 9.025, 6.305], [0.668, 2.15, 10.58], [5.669, 6.847, 7.313], [3.729, 0.395, 7.36], [1.188, 6.043, 5.986], [9.689, 3.949, 5.754], [8.525, 8.883, 12.584], [2.575, 6.383, 12.45], [7.009, 4.868, 9.751], [8.688, 1.385, 9.193], [1.63, 7.855, 10.469], [1.372, 3.61, 10.566], [6.398, 7.084, 8.738], [5.381, 8.5, 16.428], [3.77, 4.16, 13.337], [7.456, 3.09, 13.552], [0.349, 4.579, 9.764], [9.314, 0.279, 10.195], [6.72, 3.218, 18.05], [4.016, 6.29, 15.495], [3.985, 4.706, 6.107], [9.855, 8.405, 16.386], [2.309, 4.921, 13.178], [5.349, 4.508, 5.182], [6.988, 3.467, 7.015], [8.306, 2.654, 10.146], [0.19, 0.162, 12.262], [10.188, 5.199, 8.42], [9.614, 4.097, 7.382], [2.979, 9.01, 12.586], [8.946, 6.193, 8.705], [3.477, 3.138, 6.346], [1.44, 3.955, 12.152], [4.702, 2.614, 8.427], [3.162, 9.82, 14.015], [7.887, 7.328, 12.595], [4.189, 2.652, 9.977], [4.295, 1.884, 7.043], [7.106, 3.609, 10.704], [2.595, 9.152, 5.998], [4.532, 5.652, 7.358], [8.241, 4.316, 5.049], [0.747, 9.041, 7.916], [2.873, 3.664, 9.939], [1.972, 7.836, 12.076], [6.438, 1.894, 13.288], [7.954, 6.999, 10.984], [8.18, 1.117, 6.011], [0.695, 7.567, 5.639], [9.844, 1.242, 8.02], [0.072, 10.287, 5.817], [0.232, 5.026, 5.168], [1.521, 10.314, 9.952], [2.716, 5.594, 5.582], [6.854, 4.629, 5.864], [5.634, 1.477, 6.23], [7.288, 1.22, 8.422], [7.528, 4.031, 12.214], [9.772, 1.103, 6.369], [9.984, 9.34, 13.013], [5.046, 8.304, 6.81], [3.22, 8.6, 8.54], [5.541, 3.135, 10.816], [7.585, 6.353, 9.573], [6.85, 6.189, 6.374], [1.763, 8.898, 9.209], [0.929, 5.877, 7.597], [10.278, 2.436, 5.57], [0.338, 0.592, 10.678], [7.044, 1.832, 6.926], [8.921, 2.595, 14.093], [3.06, 3.025, 21.938], [5.482, 1.505, 18.483], [1.812, 6.517, 23.524], [5.915, 4.772, 23.948], [9.428, 6.592, 18.397], [2.696, 9.913, 19.748], [0.665, 4.768, 23.951], [1.812, 3.019, 23.524], [1.399, 2.837, 18.161], [8.31, 3.019, 21.939], [6.912, 1.432, 20.0], [6.865, 4.032, 14.778], [9.724, 8.267, 22.42], [7.062, 3.02, 23.525], [4.215, 8.247, 20.327], [2.72, 2.98, 19.739], [0.667, 8.268, 23.945], [4.474, 8.271, 22.42], [5.589, 10.021, 22.135], [4.249, 4.854, 20.324], [5.452, 4.842, 18.704], [1.644, 1.23, 20.076], [0.667, 1.27, 23.947], [8.309, 6.522, 21.938], [9.427, 4.741, 20.278], [1.767, 4.851, 19.794], [5.484, 8.249, 18.63], [3.108, 4.773, 23.897], [8.073, 6.535, 19.836], [0.338, 6.516, 22.135], [4.193, 3.173, 18.362], [9.097, 10.072, 18.14], [1.59, 8.125, 19.919], [7.927, 10.07, 19.858], [4.145, 1.115, 20.014], [0.34, 3.02, 22.134], [3.058, 10.019, 21.937], [9.985, 1.181, 16.342], [9.724, 4.768, 22.421], [9.661, 4.705, 16.281], [9.979, 10.073, 14.458], [0.181, 1.273, 18.598], [7.513, 10.328, 15.63], [8.359, 1.273, 23.896], [1.811, 10.018, 23.522], [0.058, 8.292, 18.431], [1.463, 6.945, 17.446], [9.44, 1.22, 20.267], [9.725, 1.27, 22.421], [5.916, 1.27, 23.95], [7.06, 6.52, 23.523], [8.072, 3.101, 19.876], [3.109, 8.27, 23.895], [2.822, 6.533, 19.884], [3.108, 1.271, 23.89], [9.436, 8.406, 20.225], [8.356, 4.771, 23.893], [4.474, 4.771, 22.421], [6.891, 4.771, 20.114], [8.36, 8.27, 23.897], [8.308, 10.021, 21.939], [3.222, 7.659, 16.59], [5.588, 3.02, 22.136], [3.059, 6.52, 21.938], [5.917, 8.272, 23.947], [9.297, 2.898, 18.305], [0.336, 10.019, 22.135], [6.938, 8.267, 20.104], [4.476, 1.27, 22.419], [7.062, 10.02, 23.526], [5.588, 6.522, 22.133], [5.212, 1.044, 16.543], [1.188, 10.039, 18.259], [0.356, 1.572, 14.253], [0.151, 4.745, 18.282], [4.096, 6.494, 18.278], [5.749, 10.081, 15.763], [2.499, 0.829, 13.897], [0.567, 8.112, 12.917], [2.555, 8.94, 15.206], [10.276, 6.408, 15.146], [6.368, 7.186, 13.084], [5.399, 5.62, 14.114], [3.64, 9.184, 18.103], [4.368, 1.911, 12.938], [4.775, 10.187, 14.207], [8.331, 3.099, 16.316], [8.86, 6.505, 13.587], [1.395, 5.111, 14.463], [6.618, 6.506, 18.293], [9.163, 10.02, 16.202], [6.334, 10.083, 18.484]]}, "structure_after_r2SCAN": {"cell_angstrom": [10.5, 10.5, 29.0], "elements": "Si O Si O Si O Si Si O O O Si O Si O O O Si O O O O Si O Si O O O O Si O O O O O O Si Si Si Si Si O O O O O Si O O O O O O O O O Si O O O Si Si O O O Si O Si O O Si Si O O Hf Hf O O Hf O Hf O O O O Hf Hf O Hf O Hf O O Hf O O O O O Hf O Hf O O O O Hf O O O O Hf O O Hf O O Hf Hf O O Hf O Hf Hf O Hf O O O Hf O O O Hf O O O O O O Hf Hf O O O Y Y O Ge O O O Y O Y O Y O Y O O O Ge O", "tags": "010100001111110111111101100110010010111010000111100000100001010011010010121221122121122112221112211121211111221211112211122212121221221222121222111111111111111111111", "positions_angstrom": [[3.743, 9.258, 7.147], [3.756, 1.45, 10.926], [0.996, 9.025, 6.305], [0.659, 2.146, 10.592], [5.669, 6.847, 7.313], [3.729, 0.395, 7.36], [1.188, 6.043, 5.986], [9.689, 3.949, 5.754], [8.551, 8.864, 12.536], [2.624, 6.357, 12.351], [7.009, 4.856, 9.715], [8.688, 1.381, 9.194], [1.597, 7.86, 10.439], [1.367, 3.605, 10.562], [6.398, 7.084, 8.738], [5.463, 8.418, 16.33], [3.819, 4.144, 13.276], [7.505, 3.022, 13.483], [0.339, 4.569, 9.761], [9.323, 0.27, 10.184], [6.801, 3.14, 17.946], [4.112, 6.203, 15.405], [3.985, 4.706, 6.107], [9.909, 8.341, 16.3], [2.37, 4.923, 13.136], [5.349, 4.508, 5.182], [6.988, 3.467, 7.015], [8.302, 2.644, 10.15], [0.238, 0.095, 12.217], [10.188, 5.199, 8.42], [9.614, 4.097, 7.382], [2.988, 8.991, 12.512], [8.946, 6.193, 8.705], [3.477, 3.138, 6.346], [1.467, 3.949, 12.142], [4.702, 2.614, 8.427], [3.215, 9.771, 13.949], [7.868, 7.335, 12.572], [4.179, 2.657, 9.971], [4.295, 1.884, 7.043], [7.096, 3.608, 10.685], [2.595, 9.152, 5.998], [4.532, 5.652, 7.358], [8.241, 4.316, 5.049], [0.747, 9.041, 7.916], [2.855, 3.651, 9.906], [1.988, 7.805, 12.032], [6.51, 1.821, 13.166], [7.964, 6.967, 10.975], [8.18, 1.117, 6.011], [0.695, 7.567, 5.639], [9.844, 1.242, 8.02], [0.072, 10.287, 5.817], [0.232, 5.026, 5.168], [1.545, 10.341, 9.905], [2.716, 5.594, 5.582], [6.854, 4.629, 5.864], [5.634, 1.477, 6.23], [7.288, 1.22, 8.422], [7.512, 4.043, 12.193], [9.772, 1.103, 6.369], [10.018, 9.285, 12.966], [5.046, 8.304, 6.81], [3.22, 8.6, 8.54], [5.53, 3.149, 10.798], [7.583, 6.342, 9.565], [6.85, 6.189, 6.374], [1.765, 8.905, 9.199], [0.929, 5.877, 7.597], [10.278, 2.436, 5.57], [0.353, 0.583, 10.655], [7.044, 1.832, 6.926], [8.986, 2.539, 13.98], [3.134, 2.951, 21.828], [5.559, 1.435, 18.383], [1.885, 6.443, 23.415], [5.988, 4.697, 23.839], [9.501, 6.517, 18.281], [2.767, 9.835, 19.638], [0.738, 4.694, 23.841], [1.886, 2.945, 23.415], [1.493, 2.757, 18.048], [8.383, 2.944, 21.829], [6.981, 1.364, 19.894], [6.906, 3.917, 14.736], [9.797, 8.193, 22.311], [7.135, 2.945, 23.415], [4.291, 8.173, 20.215], [2.797, 2.905, 19.629], [0.741, 8.194, 23.835], [4.548, 8.197, 22.31], [5.662, 9.947, 22.025], [4.33, 4.792, 20.214], [5.533, 4.769, 18.601], [1.713, 1.166, 19.981], [0.74, 1.195, 23.838], [8.382, 6.448, 21.828], [9.502, 4.669, 20.162], [1.851, 4.778, 19.678], [5.57, 8.177, 18.523], [3.181, 4.698, 23.787], [8.15, 6.46, 19.725], [0.411, 6.442, 22.025], [4.275, 3.106, 18.263], [9.158, 10.015, 18.035], [1.666, 8.042, 19.815], [7.994, 9.998, 19.757], [4.214, 1.039, 19.898], [0.413, 2.945, 22.025], [3.132, 9.944, 21.827], [10.052, 1.122, 16.25], [9.798, 4.693, 22.312], [9.724, 4.606, 16.178], [10.036, 10.018, 14.402], [0.261, 1.209, 18.506], [7.579, 10.25, 15.524], [8.432, 1.199, 23.786], [1.884, 9.944, 23.412], [0.137, 8.214, 18.333], [1.523, 6.868, 17.339], [9.511, 1.144, 20.164], [9.798, 1.196, 22.311], [5.99, 1.195, 23.84], [7.134, 6.446, 23.414], [8.151, 3.03, 19.773], [3.182, 8.195, 23.785], [2.906, 6.456, 19.784], [3.182, 1.197, 23.78], [9.509, 8.336, 20.111], [8.429, 4.696, 23.783], [4.548, 4.696, 22.312], [6.963, 4.696, 20.011], [8.433, 8.196, 23.787], [8.382, 9.947, 21.83], [3.29, 7.566, 16.493], [5.661, 2.946, 22.026], [3.132, 6.446, 21.828], [5.99, 8.198, 23.838], [9.386, 2.826, 18.208], [0.409, 9.944, 22.025], [7.016, 8.189, 19.998], [4.55, 1.195, 22.309], [7.136, 9.946, 23.416], [5.661, 6.447, 22.024], [5.292, 0.972, 16.443], [1.253, 9.966, 18.166], [0.416, 1.514, 14.19], [0.24, 4.671, 18.17], [4.175, 6.426, 18.168], [5.819, 10.002, 15.668], [2.554, 0.784, 13.851], [0.581, 8.04, 12.88], [2.623, 8.862, 15.122], [10.284, 6.355, 15.093], [6.337, 7.23, 13.021], [5.513, 5.57, 14.04], [3.708, 9.106, 17.995], [4.42, 1.894, 12.914], [4.828, 10.128, 14.126], [8.399, 2.998, 16.232], [8.792, 6.497, 13.594], [1.472, 5.16, 14.419], [6.702, 6.43, 18.182], [9.22, 9.958, 16.125], [6.416, 10.011, 18.38]]}, "run_times": ["melt and quench of 2 cells with the learned potential PET-MAD, 64 runs (165 atoms): 2,286 to 6,324 s each on 4 vCPUs (AMD EPYC, Intel Xeon).", "r²SCAN relaxation, 128 runs (165 atoms): 93 to 1,275 s each on 16 vCPUs (AMD EPYC, Intel Xeon).", "HSE06 single point, 4 runs (165 atoms): 415 to 929 s each on 16 vCPUs (AMD EPYC, Intel Xeon)."]}